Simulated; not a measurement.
{"formula": "CaGa2O4", "space_group": "Pnma", "property": "Seebeck coefficient against doping and temperature", "of": {"carriers": "electrons"}, "method": {"name": "Boltzmann equation at a constant relaxation time, on HSE06's bands with spin–orbit coupling, as our own script fitted them to its levels and r²SCAN's", "program": "The DFT code and BoltzTraP2 26.3.1", "known_error": "In our only tests with gaps over 1 eV in r²SCAN, on three oxides and TiCoSb, whose gaps reach 2.2 eV, it fell short of all 14 measured coefficients, typically by a third. Our checks add no k-points between the lines that a note describes, so a value can occasionally be off by several times what they show, above all where many bands cross near an edge, as in a supercell."}, "notes": ["Each mass is that of one parabolic band with as many electrons and the same conductivity or Seebeck coefficient.", "The values without an axis are for grains of all orientations side by side.", "While one sign of carrier conducts, the coefficient depends on how the relaxation time changes with energy, and not on its length. The second set of values has scattering in proportion to the density of states, which in doped crystals missed measurements by more, nearly always falling short, and sometimes had the wrong sign.", "The highest power factor is sought among the dopings of 10¹⁷ to 10²¹ per cm³ that give the coefficient the carriers' own sign, and leave the Fermi level within 0.5 eV of the gap.", "Doping only moves the Fermi level in the static crystal's bands, which is crude at 10²¹ per cm³. Phonon drag and polarons are left out, and whether the crystal can be so doped or so heated isn't calculated.", "The remaining notes are on the crystal's structure and ground state.", "A real form can lie above another if it is made at high pressure or temperature. DFT can also misrank two forms, as r²SCAN puts rutile above anatase, and hcp Co above bcc.", "The gap in r²SCAN is typically 20 to 30% too narrow, by our tests."], "structure": {"cell": {"a": 9.115, "b": 2.984, "c": 10.565}, "sites": [["Ca", "4c", 0.2426, 0.25, 0.1547], ["Ga", "4c", 0.0645, 0.25, 0.3885], ["Ga", "4c", 0.0821, 0.25, 0.8959], ["O", "4c", 0.0818, 0.25, 0.5721], ["O", "4c", 0.2958, 0.25, 0.8394], ["O", "4c", 0.3824, 0.25, 0.5222], ["O", "4c", 0.4732, 0.25, 0.2836]], "relaxed_in": "r²SCAN", "starting_structure": "a calculated one from the Materials Project"}, "values": {"net_doping_per_cm3": [1e+18, 1e+19, 1e+20, 1e+21], "seebeck_coefficient_microvolt_per_K": {"300 K": [-347, -163, -45, null], "600 K": [-437, -244, -87, null], "900 K": [-490, -295, -123, null]}, "seebeck_coefficient_with_scattering_by_density_of_states_microvolt_per_K": {"300 K": [-303, -125, -27, null], "600 K": [-390, -199, -55, null], "900 K": [-441, -247, -82, null]}, "seebeck_coefficient_by_axis_microvolt_per_K": {"a": {"300 K": [-347, -163, -46, null], "600 K": [-437, -244, -86, null], "900 K": [-490, -295, -122, null]}, "b": {"300 K": [-347, -163, -46, null], "600 K": [-438, -245, -88, null], "900 K": [-491, -296, -124, null]}, "c": {"300 K": [-347, null, -45, null], "600 K": [-436, -244, -87, null], "900 K": [-490, -294, -122, null]}}, "conductivity_over_relaxation_time_1e18_per_ohm_m_s": {"300 K": [0.087, 0.86, 8.0, null], "600 K": [0.084, 0.84, 7.9, null], "900 K": [0.082, 0.82, 7.8, null]}, "conductivity_over_relaxation_time_by_axis_1e18_per_ohm_m_s": {"a": {"300 K": [0.087, 0.86, 8.1, null], "600 K": [0.085, 0.84, 7.9, null], "900 K": [0.082, 0.82, 7.7, null]}, "b": {"300 K": [0.096, 0.96, 9.0, null], "600 K": [0.094, 0.93, 8.9, null], "900 K": [0.092, 0.91, 8.7, null]}, "c": {"300 K": [0.077, null, 7.1, null], "600 K": [0.075, 0.74, 7.0, null], "900 K": [0.072, 0.72, 6.8, null]}}, "fermi_level_above_the_conduction_band_bottom_eV": {"300 K": [-0.04, 0.04, 0.23, null], "600 K": [-0.13, 0.0, 0.22, null], "900 K": [-0.25, -0.06, 0.21, null]}, "conductivity_mass_in_electron_masses": {"300 K": [0.32, 0.33, 0.35, null], "600 K": [0.33, 0.34, 0.36, null], "900 K": [0.34, 0.35, 0.36, null]}, "seebeck_mass_in_electron_masses": {"300 K": [0.32, 0.32, 0.33, null], "600 K": [0.32, 0.32, 0.33, null], "900 K": [0.33, 0.33, 0.33, null]}, "highest_power_factor_over_relaxation_time_1e10_W_per_m_K2_s": {"300 K": 2.3, "600 K": 6.5, "900 K": 12}, "doping_at_that_power_factor_per_cm3": {"300 K": 2e+19, "600 K": 4e+19, "900 K": 8e+19}, "seebeck_coefficient_at_that_power_factor_microvolt_per_K": {"300 K": -132, "600 K": -134, "900 K": -135}, "gap_of_these_bands_eV": 5.08}, "ground_state": {"method": "r²SCAN", "program": "dft", "energy_above_hull_meV_per_atom": 8, "magnetic_order": "none"}, "notes_on_the_results": {"notes": ["The bands are r²SCAN's, corrected by a fit to HSE06's own levels at 38 k-points. Near the edges the fit misses a point that is left out of it by about 4 meV, on average.", "The bands have a gap of 5.08 eV, against a gap of 4.07 eV in r²SCAN with spin–orbit coupling.", "Within 0.3 eV of their bottom, the conduction bands have minima at Γ (one valley).", "The sums count the calculated bands' states within 1.2 eV of the band edges, with BoltzTraP2's limit on the Fermi function's argument (fd._FD_XMAX) set to 60. For the second set, our script finds the mean squared velocity at each energy in bins of 0.005 meV, on up to eight randomly shifted k-meshes.", "BoltzTraP2 interpolated the bands from 338 k-points that symmetry leaves distinct, and misses further points near the edges by about 2 meV. The crystal's lattice planes lie up to 10.6 Å apart, so each k-point near a band edge was put on a line of 12 across the zone, at right angles to those planes. As a check, the sums were repeated with lines of half as many, and with a Fourier series that is smoother from one line to the next, each time with other random shifts. That changes the given tables of Seebeck coefficients and conductivities by 4% or less, with a coefficient's size taken as at least 86 μV/K and at most 500. Any that it changes by over 5%, or doesn't give, is null, as is an axis's coefficient wherever its conductivity is. So is any mass or power factor that rests on one, or itself changes by over 10%, or whose best doping isn't settled.", "A Seebeck coefficient is also null where the Fermi level would lie over 0.5 eV beyond the gap, which wasn't calculated.", "The remaining notes are on the crystal's structure and ground state.", "The crystal lies 8 meV per atom above another structure of this formula, a measured one (COD 2002270) in space group Pna2_1."]}, "run_times": {"this_property": ["r²SCAN+SOC single point with band energies, 9 runs (28 atoms, 40 k-points): from 30 s (bands at 8 k-points) to 2.2 min (bands at 67 k-points) on 16 vCPUs, summing to 10 min.", "Gaussian-process model of a hybrid's correction to the bands, 3 runs: 1 to 2 s each on 4 vCPUs (Intel Xeon), summing to 4 s.", "HSE06+SOC single point with band energies, 4 runs (28 atoms, 12 k-points, light settings): from 1.9 min to 2.4 min (both of those: bands at 6 k-points) on 32 vCPUs (AMD EPYC), summing to 8.9 min.", "BoltzTraP2, band interpolation and Boltzmann transport, 3 runs (28 atoms, 24 bands): from 37 s to 44 s (both of those: 338 irreducible k-points) on 4 vCPUs (AMD EPYC), summing to 2.0 min.", "BoltzTraP2, band interpolation and search for valleys (28 atoms, 24 bands, 143 irreducible k-points): 4 s on 4 vCPUs (AMD EPYC).", "Together these used 7.6 vCPU-hours."]}}